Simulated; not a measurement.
{"film": "amorphous InGaZnO₄ of low density (4.75 g/cm³)", "defect": "one added H", "method": "Plane-wave PAW DFT in VASP 6.6.1, with the potentials In_d, Ga_d_GW, Zn, O and H, at 450 eV, in a periodic amorphous cell of about 72 metal atoms, made self-consistent at the one k-point (¼, ¼, ¼). Each run begins with a rough one in PBEsol, which in a charged cell gives a BRMIX warning, as it starts from neutral atoms. Every run is a single point at a structure that r²SCAN relaxed in our DFT code, in a cell that a learned potential had quenched. A defect's structure is a minimum from a search about one site. It needn't be the lowest there, nor its charge the stable one. The cell has one defect for about 100 O, and a uniform background cancels any charge. Its O are matched to the perfect film's by the least movement, which also names any vacant site, and a distance from the defect is from the nearest of that site and its H. The O K edge is the absorption of X-rays by one O's 1s electron, in the dipole approximation, as the mean of three polarisations. The cell is made self-consistent, without spin, with a whole 1s electron or half of one taken from that O and from the cell, in the meta-GGA r²SCAN or LAK. With that density held, the empty levels are found at four special k-points. A line's energy is its level, plus the cost in total energy of the whole hole in the same functional, plus one constant for each method, which puts crystalline ZnO's highest peak at 537.6 eV, the median of seven published spectra, which span 1.1 eV. Lines are Gaussians, 1 eV wide at half height, and there are no vibrations or excitations of a second electron. Everything is for 528 to 548 eV. The edge is where the cross-section first reaches 0.25 Mb, the mean energy is weighted by it, and a peak is a maximum that stands out by 3% of the highest. An initial-state shift is the depth of r²SCAN's 1s level with no hole, less the mean in the perfect cell. For that, the levels of the half of the atoms that lie furthest from the defect are aligned with the perfect cell's. The O is the hydroxyl's, or at a vacancy the one within 4 Å whose level the vacancy changes most, up or down. It's compared with the O at the same site of the perfect film. A film's spectrum would be the mean over all its O. The initial-state shifts aren't corrected for the charged defect's periodic images or background. In, Ga and Zn count as bonded to O within 2.65, 2.35 and 2.5 Å, and to H within 2.45, 2.2 and 2.25, and H to O within 1.3.", "film's_making": "The film is modelled by 8 cubic, periodic and stoichiometric cells of 168 atoms, with no surface and no hydrogen of their own. A learned potential cooled each from a melt, at 10 K/ps from 1,900 to 700 K, in a swollen box that it then released, which left it less dense, with wider voids. r²SCAN relaxed the cells to zero pressure, though a cube keeps a shear stress of about 1 GPa, and aged them: it put a vacancy (neutral, and +2) or a proton at each O, or a hydride beside each metal atom, relaxed, undid that and relaxed again, and kept any form that was over 0.04 eV lower with no O–O or metal–metal bond. A wider search can still find lower ones. A sputtered or ALD film isn't made so, and its structure may differ.", "known_errors": "At three sites in r²SCAN with a whole hole, a 3×3×3 mesh in place of the four k-points changed the cross-section by 1% on average, and moved the edge and peaks by at most 0.1 eV, though a faint peak can come or go. No larger cell was tried, and no second code has repeated a spectrum.", "lab_check": "Six measured peaks of crystalline β-Ga₂O₃, In₂O₃ and Mg(OH)₂ were compared with our nearest ones. On the scale that we had fixed beforehand, from the highest peaks of ZnO and MgO, r²SCAN's with a whole hole were 1.0 eV off on average, or 30% of the peaks' spacing, which misses our bar of 15%. That matched different peaks of MgO, so after seeing the spectra we set the scale here on ZnO alone. On it the miss is 0.5 eV (15%) with a whole hole in either functional, which is no fresh test. Half a hole does as well on the oxides, but gives no separate first peak in the hydroxide. The heights weren't checked, and we found no measured spectrum of a film like these or of a defect.", "series": "O K edges: added H atoms in amorphous InGaZnO₄ of low density (4.75 g/cm³)", "cell": {"name": "cell 4, site 78", "atoms_with_no_defect": "In24 Ga24 Zn24 O96", "side_Å": 13.71, "film's_density_g/cm³": 4.75}, "charge": "+1", "hydrogen_is": "a hydroxyl", "atoms_within_4_Å_of_the_defect_or_described_below,_by_their_numbers_in_this_cell,_xyz_in_Å": "H 168: 0.00 0.00 0.00; O 78: 0.21 -0.57 0.75; Ga 33: 1.66 -1.76 0.14; O 122: -1.88 -1.67 -0.70; In 6: -1.81 -1.30 1.36; Zn 59: 1.80 0.50 2.04; O 140: 2.10 2.08 0.29; O 81: 1.68 -1.85 -1.66; O 77: 2.90 -0.56 0.83; O 157: -0.98 2.87 0.70; Ga 46: -1.91 2.46 -0.80; O 136: 0.41 1.52 2.84; Zn 68: 0.70 3.20 -0.44; Ga 36: 3.20 0.77 -0.42; Ga 38: -1.27 2.04 2.32; O 117: -2.30 0.44 2.38; O 88: -3.11 1.10 -0.70; O 131: -0.48 2.73 -1.94; Zn 52: -2.83 -0.44 -1.83; O 144: 1.30 -3.26 1.07; Ga 32: 2.03 -0.64 -3.13; O 92: -1.88 0.38 -3.50", "O": "atom 78", "is": "a hydroxyl's O", "neighbours_(and_how_many_O_each_metal_has)": "Ga at 1.97 Å (4 O), In at 2.24 Å (5 O), Zn at 2.31 Å (5 O); H at 0.966 Å", "from_the_defect_Å": 0.97, "in_the_perfect_film": "Ga at 1.85 Å (4 O), Zn at 1.99 Å (4 O), In at 2.07 Å (5 O)", "moved_from_there_Å": 0.24, "initial-state_shift_in_r²SCAN_eV": 1.13, "of_which_the_change_from_the_perfect_film_eV": 2.09, "absorption_in_the_perfect_film": {"cross-section_in_Mb_at_every_0.5_eV_from_528_eV": {"r²SCAN, whole hole": "0.00 0.00 0.00 0.00 0.01 0.04 0.09 0.19 0.36 0.60 0.88 0.99 0.79 0.62 0.61 0.70 0.73 0.67 0.62 0.65 0.69 0.73 0.76 0.77 0.70 0.60 0.56 0.56 0.52 0.47 0.45 0.45 0.44 0.40 0.36 0.34 0.34 0.33 0.31 0.31 0.31", "r²SCAN, half a hole": "0.00 0.00 0.00 0.01 0.03 0.06 0.12 0.20 0.33 0.54 0.82 0.88 0.78 0.70 0.68 0.74 0.80 0.77 0.73 0.73 0.74 0.81 0.91 0.96 0.86 0.76 0.76 0.74 0.66 0.61 0.59 0.59 0.54 0.48 0.44 0.43 0.41 0.39 0.37 0.37 0.35", "LAK, whole hole": "0.00 0.00 0.00 0.00 0.02 0.05 0.11 0.23 0.44 0.70 0.89 0.85 0.65 0.59 0.65 0.73 0.71 0.63 0.60 0.62 0.64 0.68 0.73 0.74 0.66 0.59 0.55 0.52 0.47 0.45 0.45 0.45 0.41 0.37 0.36 0.35 0.34 0.33 0.31 0.31 0.32"}, "peaks_in_eV_(and_Mb)": {"r²SCAN, whole hole": "533.4 (0.99), 535.9 (0.73), 539.3 (0.77)", "r²SCAN, half a hole": "533.3 (0.90), 536.1 (0.80), 539.4 (0.96)", "LAK, whole hole": "533.2 (0.91), 535.6 (0.74), 539.3 (0.74)"}, "edge_eV": {"r²SCAN, whole hole": 531.71, "r²SCAN, half a hole": 531.71, "LAK, whole hole": 531.57}, "mean_energy_eV": {"r²SCAN, whole hole": 538.64, "r²SCAN, half a hole": 539.0, "LAK, whole hole": 538.59}}, "absorption_with_the_defect": {"cross-section_in_Mb_at_every_0.5_eV_from_528_eV": {"r²SCAN, whole hole": "0.00 0.00 0.00 0.00 0.00 0.00 0.00 0.00 0.02 0.12 0.34 0.50 0.64 1.03 1.34 1.22 0.98 0.74 0.59 0.74 0.91 0.82 0.72 0.75 0.89 1.01 0.95 0.76 0.63 0.54 0.43 0.36 0.35 0.34 0.32 0.33 0.38 0.40 0.39 0.35 0.34", "r²SCAN, half a hole": "0.00 0.00 0.00 0.00 0.00 0.00 0.00 0.00 0.01 0.03 0.08 0.17 0.31 0.55 0.90 1.18 1.10 0.79 0.65 0.79 0.94 0.95 0.88 0.87 0.96 1.09 1.20 1.20 1.10 0.84 0.62 0.53 0.49 0.43 0.40 0.41 0.46 0.48 0.45 0.42 0.40", "LAK, whole hole": "0.00 0.00 0.00 0.00 0.00 0.00 0.00 0.00 0.04 0.23 0.51 0.59 0.67 1.01 1.18 1.02 0.86 0.68 0.60 0.79 0.89 0.79 0.70 0.74 0.85 0.95 0.90 0.73 0.62 0.53 0.43 0.36 0.34 0.33 0.32 0.33 0.36 0.39 0.37 0.35 0.34"}, "peaks_in_eV_(and_Mb)": {"r²SCAN, whole hole": "535.0 (1.35), 538.0 (0.92), 540.6 (1.01), 546.6 (0.40)", "r²SCAN, half a hole": "535.6 (1.20), 538.3 (0.96), 541.2 (1.21), 546.4 (0.48)", "LAK, whole hole": "534.9 (1.18), 537.9 (0.90), 540.6 (0.95), 546.5 (0.39)"}, "edge_eV": {"r²SCAN, whole hole": 532.81, "r²SCAN, half a hole": 533.82, "LAK, whole hole": 532.53}, "mean_energy_eV": {"r²SCAN, whole hole": 539.16, "r²SCAN, half a hole": 540.06, "LAK, whole hole": 539.09}}, "change_from_the_perfect_film_eV": {"edge": {"r²SCAN, whole hole": 1.1, "r²SCAN, half a hole": 2.11, "LAK, whole hole": 0.97}, "mean energy": {"r²SCAN, whole hole": 0.52, "r²SCAN, half a hole": 1.05, "LAK, whole hole": 0.49}}, "run_times": ["r²SCAN ground state, with core levels and field gradients, in VASP, 2 runs (168 to 169 atoms): 566 to 1,044 s each on 16 vCPUs (AMD EPYC, Intel Xeon).", "r²SCAN single point with a core hole, and its absorption at that density, in VASP, 2 runs (168 to 169 atoms): 3,010 to 3,073 s each on 16 vCPUs (AMD EPYC, Intel Xeon).", "r²SCAN single point with half a core hole, and its absorption at that density, in VASP, 2 runs (168 to 169 atoms): 2,793 to 2,856 s each on 16 vCPUs (AMD EPYC).", "LAK single point with a core hole, and its absorption at that density, in VASP, 2 runs (168 to 169 atoms): 3,763 to 4,039 s each on 16 vCPUs (AMD EPYC, Intel Xeon).", "LAK ground state, with core levels and field gradients, in VASP, 2 runs (168 to 169 atoms): 1,089 to 1,324 s each on 16 vCPUs (AMD EPYC)."]}